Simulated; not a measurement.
{"formula": "K2PmErTe4", "space_group": "P2/m", "property": "electric field gradients and quadrupole couplings", "method": {"name": "r²SCAN+rVV10", "program": "our DFT code", "known_error": "In our tests on 74 crystals, 83 quadrupole couplings of various elements lay typically 10% from the measured ones, and within 25% four times in five, though small ones can be far off."}, "notes": ["The gradients are for atoms at rest. Vzz is the tensor's principal value of largest size. A coupling is the size of eQVzz/h, for the isotope's tabulated quadrupole moment Q (Stone, IAEA, INDC(NDS)-0833, 2021). A site's number counts its element's sites in the structure's order.", "Spin–orbit coupling is left out, which can move the gradients at and beside Te. In our tests it moved some heavy elements' by next to nothing, and Bi's in Bi₂Se₃ by over half.", "Any hyperfine field from the 4f moments of Pm and Er is left out.", "The remaining notes are on the crystal's structure and ground state.", "Pm and Er are calculated as trivalent, with their 4f electrons held in the core, so those moments and levels are left out. Their PAW files are pslibrary's, regenerated with an added f projector that was set by agreement with VASP.", "The gap in r²SCAN+rVV10 is typically 20 to 30% too narrow, by our tests.", "With spin–orbit coupling a gap in r²SCAN+rVV10 is usually too narrow, so it needn't be nearer the real one than the gap without.", "The ground state's values with spin–orbit coupling are our DFT code's without it, plus the changes that VASP finds in r²SCAN, since our DFT code can't add it with our PAW files that hold 4f electrons in the core."], "caution": "The crystal's structure or ground state is in some doubt; see the notes after the results.", "values": {"sites": {"K1": {"Vzz_1e21_V_per_m2": -0.78, "asymmetry": 0.1, "Vzz_axis": "at 47° to its shortest bond (to Te)", "isotope": "39K", "quadrupole_coupling_size_MHz": 1.14, "highest_NQR_line_MHz": 0.572}, "K2": {"Vzz_1e21_V_per_m2": -0.88, "asymmetry": 0.11, "Vzz_axis": "at 46° to its shortest bond (to Te)", "isotope": "39K", "quadrupole_coupling_size_MHz": 1.28, "highest_NQR_line_MHz": 0.643}, "Pm": {"Vzz_1e21_V_per_m2": null}, "Er": {"Vzz_1e21_V_per_m2": null}, "Te1": {"Vzz_1e21_V_per_m2": 2.67, "asymmetry": 0.41}, "Te2": {"Vzz_1e21_V_per_m2": -2.77, "asymmetry": 0.68}}}, "structure": {"cell": {"a": 7.777, "b": 4.487, "c": 8.509, "beta": 107.72}, "sites": [["K", "1a", 0, 0, 0], ["K", "1e", 0.5, 0.5, 0], ["Pm", "1f", 0, 0.5, 0.5], ["Er", "1g", 0.5, 0, 0.5], ["Te", "2m", 0.2457, 0, 0.7151], ["Te", "2n", 0.2701, 0.5, 0.2888]], "relaxed_in": "r²SCAN+rVV10", "starting_structure": "a calculated one from the Alexandria database"}, "ground_state": {"method": "r²SCAN+rVV10", "program": "our DFT code", "energy_above_hull_meV_per_atom": 3, "magnetic_order_without_4f_moments": "none"}, "notes_on_the_results": {"notes": ["In 10²¹ V/m², Vzz comes out as −0.95 (asymmetry 0.69) at Pm and +0.96 (asymmetry 0.48) at Er. That isn't given as a value, since the 4f electrons are frozen as a round shell, which leaves out their own gradient.", "The remaining notes are on the crystal's structure and ground state.", "The ground state's band edges weren't searched for again with spin–orbit coupling, so its gap with that may be too wide."]}, "run_times": {"this_property": ["Our DFT code, r²SCAN+rVV10 single point with electric field gradients (8 atoms, 140 k-points): 37 s on 4 vCPUs (Intel Xeon)."]}}